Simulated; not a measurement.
{"formula": "Ag2PdCl4", "space_group": "Cmce", "property": "elastic stiffness", "method": {"name": "r²SCAN, from the stresses under strains of about 1% with the atoms relaxed, at 0 K", "program": "dft", "known_error": "In our tests of r²SCAN on semiconductors and insulators without moments, the bulk modulus was typically 6% from the measured one (167 crystals), and the shear modulus 4%, mostly too high (57)."}, "notes": ["The constants are the independent ones, in Voigt's notation, with x along a and y in the plane of a and b.", "The remaining notes are on the crystal's structure and ground state.", "r²SCAN puts Cu's and Ag's filled d levels too high, so such a compound's gap is typically 1 to 2 eV too narrow, and can close."], "values": {"bulk_modulus_GPa": null, "shear_modulus_GPa": null, "young_modulus_GPa": null, "poisson_ratio": null, "elastically_stable": false, "elastic_constants_GPa": {"C11": 47.9, "C12": 28.5, "C13": 29.3, "C22": 33.0, "C23": 29.2, "C33": 33.2, "C44": 9.5, "C55": 6.2, "C66": -5.3}, "density_g_per_cm3": 4.66}, "structure": {"cell": {"a": 10.109, "b": 8.076, "c": 8.1}, "sites": [["Ag", "8e", 0.25, 0.2247, 0.25], ["Pd", "4a", 0, 0, 0], ["Cl", "8d", 0.2295, 0, 0], ["Cl", "8f", 0, 0.1957, 0.7907]], "relaxed_in": "r²SCAN", "starting_structure": "a measured one from the Crystallography Open Database"}, "ground_state": {"method": "r²SCAN", "program": "dft", "energy_above_hull_meV_per_atom": 2, "magnetic_order": "none"}, "notes_on_the_results": {"notes": ["The crystal is mechanically unstable, and has no moduli: the strain ε₆ lowers its energy."]}, "run_times": {"this_property": ["r²SCAN relaxation in a fixed cell for the elastic constants, 7 runs (14 atoms, 60 k-points): from 8 s (2 steps) to 18 s (5 steps) on 16 vCPUs (AMD EPYC), summing to 1.7 min."]}}